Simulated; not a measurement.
{"formula": "BeH2", "space_group": "Ibam", "property": "relaxed structure and ground state", "method": {"name": "PBE0", "program": "dft", "in_general": "The crystal is relaxed with density functional theory in a plane-wave PAW code, using PBE0, a hybrid functional with a quarter of exact exchange, with spin. DFT starts from a learned potential's guess (PET-MAD or PET-OMat) where that lies near the starting structure, and from the starting structure too where the guess goes far. A few collinear magnetic orders are tried wherever a moment survives, and the relaxation keeps the starting symmetry unless such an order lowers it. All this is at 0 K, for perfectly ordered crystals, without zero-point energy, spin–orbit coupling, a Hubbard U or long-range dispersion forces. Here r²SCAN relaxes each crystal first and searches its magnetic orders. PBE0 then relaxes it again on a coarser k-mesh, and its energy is corrected to the usual mesh by the change that r²SCAN shows between the two. In HSE06, where we tested it, that leaves an error of about 2 meV per atom in an insulator, and up to 20 in a metal. Where both functionals give a crystal no moments and a gap of over 0.15 eV, and r²SCAN shows that the coarser mesh displaces its structure, that is corrected in the same way."}, "values": {"volume_Å3_per_atom": 7.77, "density_g_per_cm3": 0.79, "formation_energy_eV_per_atom": -0.078, "band_gap_eV": 7.4, "least_direct_gap_eV": 7.4, "magnetic_order": "none"}, "structure": {"cell": {"a": 4.115, "b": 8.924, "c": 7.618}, "sites": [["Be", "4a", 0, 0, 0.25], ["Be", "8j", 0.1194, 0.1681, 0], ["H", "8j", 0.2256, 0.8116, 0], ["H", "16k", 0.2254, 0.0884, 0.152]], "relaxed_in": "PBE0", "starting_structure": "a measured one from the Crystallography Open Database", "before_relaxation": {"space_group": "Ibam", "cell": {"a": 4.16, "b": 9.082, "c": 7.707}, "sites": [["Be", "4a", 0, 0, 0.25], ["Be", "8j", 0.1253, 0.1699, 0], ["H", "8j", 0.2177, 0.8055, 0], ["H", "16k", 0.1949, 0.0895, 0.1515]]}}, "measured": ["Measured at an unlisted temperature: a = 4.160 Å, b = 9.082 Å and c = 7.707 Å (Smith et al., Solid State Communications 67, 491, 1988; COD 1540992). The relaxed volume is 3.9% smaller. In the measured cell, the relaxed fractional coordinates put every atom but H within 0.03 Å of its measured place, and every H within 0.13 Å. A measured place of H is often rough, above all where it was found with X-rays, which hardly see H and put it too near the atom that it is bonded to."], "notes_on_the_results": {"notes": ["Relaxed BeH₂: space group Ibam, 18 atoms in the primitive cell, 7.77 Å³ per atom, 0.79 g/cm³", "Neighbours: Be1 has 4 H at 1.43 Å [BeH₄ tetrahedron, angles 99 to 117°]. Be2 has 4 H at 1.43 Å [BeH₄ tetrahedron]. H1 has 2 Be at 1.43 Å (124° apart). H2 has 2 Be at 1.43 Å (120° apart). The shortest Be–Be distance is 2.47 Å.", "Formation energy: −0.078 eV per atom, from hcp Be (space group P6_3/mmc) and H₂ molecules.", "Magnetism: no moments.", "r²SCAN had relaxed the crystal to 7.79 Å³ per atom.", "Band gap (PBE0): 7.40 eV, direct, at the zone-boundary point k = (0, 1, 0). On this structure r²SCAN's gap is 5.94 eV, and direct. Here k is in the reciprocal axes of the conventional cell."]}, "run_times": {"this_calculation": ["r²SCAN single point, 4 runs (18 atoms): from 5 s (24 k-points) to 11 s (288 k-points) on 4 vCPUs, summing to 32 s.", "r²SCAN relaxation (18 atoms, 81 k-points, 6 steps): 8 s on 4 vCPUs (Intel Xeon).", "PBE0 relaxation (18 atoms, 24 k-points, 5 steps): 9 s on 16 vCPUs (AMD EPYC).", "r²SCAN single point with band energies, 3 runs (18 atoms, 81 k-points): from 4 s (bands at 11 k-points) to 5 s (bands at 26 k-points) on 4 vCPUs (AMD EPYC), summing to 14 s.", "PBE0 single point with band energies (18 atoms, 45 k-points, bands at 5 k-points): 8 s on 16 vCPUs (AMD EPYC).", "Together these used 8.1 vCPU-minutes."]}}